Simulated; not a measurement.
{"formula": "K4PaU3O12", "space_group": "Im-3m", "property": "band gap", "method": {"name": "HSE06, without phonons or spin–orbit coupling", "program": "dft", "known_error": "We have no test on such magnets, and in our tests on four magnetic dioxides of actinides HSE06 missed the measured gap by 0.3 eV on average."}, "notes": ["Spin–orbit coupling, which is left out, splits a partly filled f shell, and may change this gap markedly.", "The remaining notes are on the crystal's structure and ground state.", "Few compounds of Pa have been made, so a missing competing phase is likelier than usual.", "The ground state's moments on uranium are the spins alone, without the orbital moments that spin–orbit coupling brings. The real moments on uranium, and their order, may be quite different, or they may vanish.", "r²SCAN+U can choose the wrong magnetic order, or give one to a crystal that really has none."], "caution": "The crystal's structure or ground state is in some doubt; see the notes after the results.", "values": {"band_gap_eV": 3.85, "gap_type": null, "least_direct_gap_eV": null, "band_gap_with_spin_orbit_eV": null, "sizes_of_the_largest_moments_within_atomic_spheres_μB": {"U": 0.9}}, "structure": {"cell": {"a": 8.64}, "sites": [["K", "8c", 0.25, 0.25, 0.25], ["Pa", "2a", 0, 0, 0], ["U", "6b", 0, 0.5, 0.5], ["O", "12d", 0.25, 0, 0.5], ["O", "12e", 0.2513, 0, 0]], "relaxed_in": "r²SCAN+U (U = 1 eV on uranium)", "starting_structure": "a calculated one from the Alexandria database"}, "ground_state": {"method": "r²SCAN+U", "program": "dft", "energy_above_hull_meV_per_atom": 0, "band_gap_eV": 2.51, "band_gap_with_spin_orbit_eV": 2.07, "magnetic_order": "antiferromagnetic"}, "notes_on_the_results": {"notes": ["Whether the gap is direct is left open, since the calculated cell, of 40 atoms, is nearly 8 copies of a smaller one, whose bands it folds together.", "HSE06 with spin–orbit coupling isn't set up here for magnets. The change that the coupling makes in r²SCAN+U would leave a gap of 3.41 eV, but what it does to this partly filled shell there needn't hold in HSE06.", "The remaining notes are on the crystal's structure and ground state.", "The ground state's band edges weren't searched for again with spin–orbit coupling, so its gap with that may be too wide."]}, "run_times": {"this_property": ["HSE06 single point with band energies, 2 runs (40 atoms, 3×3×3 k-mesh, bands at 3 k-points, spin-polarised): 7.1 to 9.5 min each on 32 vCPUs (Intel Xeon).", "PBEsol+U single point, 2 runs (40 atoms, 4 k-points, spin-polarised): 31 to 40 s each on 4 vCPUs (Intel Xeon).", "PBEsol+U search for the lowest filling of the orbitals (40 atoms, 4 k-points, spin-polarised, light settings): 73 s on 4 vCPUs (Intel Xeon).", "Together these used 9.0 vCPU-hours."]}}